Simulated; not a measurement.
{"formula": "Y3NiAu", "space_group": "C2/m", "property": "electric field gradients and quadrupole couplings", "method": {"name": "r²SCAN", "program": "our DFT code", "known_error": "These runs use our DFT code's usual PAW data, as the ground state did."}, "notes": ["The gradients are for atoms at rest. Vzz is the tensor's principal value of largest size. A coupling is the size of eQVzz/h, for the isotope's tabulated quadrupole moment Q (Stone, IAEA, INDC(NDS)-0833, 2021). A site's number counts its element's sites in the structure's order.", "Spin–orbit coupling is left out, which can move the gradients at and beside Au. In our tests it moved some heavy elements' by next to nothing, and Bi's in Bi₂Se₃ by over half.", "The gradients are those of the magnetic state, whose order, uneven filling of the orbitals or slight distortion can give a site a gradient or an asymmetry that the structure's symmetry forbids. Where it makes a site's atoms differ, the largest is given. An NQR line leaves out the hyperfine field of that order, which would split it."], "caution": "Some of these results are doubtful; see the notes after them.", "structure": {"cell": {"a": 10.052, "b": 6.466, "c": 8.316, "beta": 116.01}, "sites": [["Y", "4i", 0.0243, 0, 0.2265], ["Y", "4i", 0.2892, 0, 0.6709], ["Y", "4i", 0.3225, 0, 0.1382], ["Ni", "4g", 0, 0.3111, 0], ["Au", "4h", 0, 0.2786, 0.5]], "relaxed_in": "r²SCAN", "starting_structure": "a calculated one from the Alexandria database"}, "values": {"sites": {"Y1": {"Vzz_1e21_V_per_m2": 12.0, "asymmetry": 0.22}, "Y2": {"Vzz_1e21_V_per_m2": 2.0, "asymmetry": 0.28}, "Y3": {"Vzz_1e21_V_per_m2": 2.47, "asymmetry": 0.67}, "Ni": {"Vzz_1e21_V_per_m2": 5.32, "asymmetry": 0.38, "isotope": "61Ni", "quadrupole_coupling_size_MHz": 20.9, "highest_NQR_line_MHz": 10.7}, "Au": {"Vzz_1e21_V_per_m2": -9.89, "asymmetry": 0.53, "Vzz_axis": "at 90° to its shortest bond (to Au)", "isotope": "197Au", "quadrupole_coupling_size_MHz": 131, "highest_NQR_line_MHz": 68.4}}}, "ground_state": {"method": "r²SCAN", "program": "our DFT code", "energy_above_hull_meV_per_atom": 114, "magnetic_order": "ferromagnetic", "kind_of_order_is_decided_in_this_method": false}, "notes_on_the_results": {"notes": ["By Löwdin's projections in our DFT code, Au's d orbitals hold 9.60 electrons, and dxy + dx²−y² − (dxz + dyz)/2 − dz² is 0.00, with z along the axis of Vzz. These counts move charge from anions to cations, so they compare only between sites with like neighbours, and to about 0.03 electron. A positive imbalance makes Vzz more positive, but uneven p orbitals, which aren't counted, often outweigh it.", "The gradient at Au is less sure than the known error says. Those of linear gold(I) were 11 to 38% too small, and those of square-planar gold(III) up to 1.9 mm/s off, most of all where the measured one is near zero.", "The gradient at Ni is less sure than the known error says. In our repeats of gradients over 0.3 × 10²¹ V/m² that passed our other checks, our DFT code's and VASP's sizes differed by over a quarter at 17 of 48 sites of Ni, against 4% of the sites of most other elements.", "At Y1, Y2, Y3 and Ni, a coarser mesh of k-points may change the gradient by up to a quarter, or by 0.04 × 10²¹ V/m² where it is small.", "The remaining notes are on the crystal's structure and ground state.", "The magnetic order is undecided, since a rougher run with opposed spins, which are slight within the atomic spheres, ended near or below parallel spins and wasn't followed up. DFT often gives a metal weak moments that the real one lacks, so this one's may not be real."]}, "run_times": {"this_property": ["Our DFT code, r²SCAN single point with electric field gradients (10 atoms, 1,764 k-points, spin-polarised): 11 min on 16 vCPUs (Intel Xeon).", "Our DFT code, r²SCAN single point with electric field gradients on a coarser k-mesh as a check (10 atoms, 847 k-points, spin-polarised): 88 s on 16 vCPUs (Intel Xeon).", "Our DFT code, r²SCAN single point (10 atoms, 405 k-points, spin-polarised): 65 s on 16 vCPUs (AMD EPYC).", "Together these used 3.7 vCPU-hours."]}}